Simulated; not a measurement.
{"formula": "Ag3CdCl8", "space_group": "C2/m", "property": "magnetic ground state among collinear orders", "method": {"name": "r²SCAN+rVV10", "program": "dft", "known_error": "On oxides and halides that come out as metals without a U in our tests, it told rightly whether a magnet has a net moment or is an antiferromagnet in 25 of 44, and gave moments to 32 of 38 that have no magnetic order. Its competing phases and elements may have used any of our builds. Put on one zero, their energies agreed within 0.13 meV per atom in nine of ten, but about one magnetic run in fifty ended in another state."}, "notes": ["The moments are spins alone, and a site's is that within a sphere whose radius is about 0.4 of its atom's shortest bond.", "A label such as Ag1 counts that element's sites, in the structure's order.", "Without a U, r²SCAN+rVV10 can turn an insulating oxide or halide with moments into a metal.", "r²SCAN+rVV10 can give a metal moments that are too large, or that the real one lacks, and can choose the wrong order."], "caution": "Some of these results are doubtful; see the notes after them.", "values": {"magnetic_order": "antiferromagnetic", "kind_of_order_is_decided_in_this_method": true, "net_moment_μB_per_formula_unit": 0.0, "site_moments_μB": {"Ag1": [0.34, -0.34], "Ag2": [0.36, -0.36], "Cl1": [0.24, -0.24], "Cl2": [0.22, -0.22], "Cl3": [0.1, -0.1]}, "list_of_orders": [{"order": "the ground state's order (spins opposed in none of the Ag2–Ag2 pairs at 3.64 Å, none of the Ag1–Ag2 pairs at 3.93 Å, all at 6.00 Å and all of the Ag2–Ag2 pairs at 6.42 Å)", "energy_meV_per_magnetic_atom": -8.3}, {"order": "spins opposed in none of the Ag2–Ag2 pairs at 3.64 Å, half of the Ag1–Ag2 pairs at 3.93 Å, half at 6.00 Å and none of the Ag2–Ag2 pairs at 6.42 Å", "energy_meV_per_magnetic_atom": -7.1}, {"order": "spins opposed in none of the Ag2–Ag2 pairs at 3.64 Å, all of the Ag1–Ag2 pairs at 3.93 Å, none at 6.00 Å and all of the Ag2–Ag2 pairs at 6.42 Å", "energy_meV_per_magnetic_atom": -6.2}, {"order": "parallel spins", "energy_meV_per_magnetic_atom": 0}, {"order": "spins opposed in all of the Ag2–Ag2 pairs at 3.64 Å, half of the Ag1–Ag2 pairs at 3.93 Å, half at 6.00 Å and all of the Ag2–Ag2 pairs at 6.42 Å", "energy_meV_per_magnetic_atom": 10.1}]}, "structure": {"cell": {"a": 12.857, "b": 7.275, "c": 6.889, "beta": 117.01}, "sites": [["Ag", "2a", 0, 0, 0], ["Ag", "4f", 0.25, 0.25, 0.5], ["Cd", "2b", 0, 0.5, 0], ["Cl", "4i", 0.2647, 0, 0.2726], ["Cl", "4i", 0.2602, 0, 0.7605], ["Cl", "8j", -0.0072, 0.2374, 0.2451]], "relaxed_in": "r²SCAN+rVV10", "starting_structure": "a calculated one from the Alexandria database"}, "ground_state": {"method": "r²SCAN+rVV10", "program": "dft", "energy_above_hull_meV_per_atom": 18}, "notes_on_the_results": {"notes": ["By their coarse meshes of k-points, the list's energies can be several meV off.", "Spins are parallel out to 3.93 Å, and opposed in all of the Ag1–Ag2 pairs at 5.96 Å and in all of the Ag2–Ag2 pairs at 6.43 Å.", "This is the lowest state found from 15 collinear starts. The list's distances and energies, per Ag, are from rougher runs with fewer k-points, on the structure relaxed from parallel spins. With the two compared states relaxed and with the full k-points, this state lies 9.5 meV per Ag below parallel spins. The list leaves out further states, from −1.2 up."]}}